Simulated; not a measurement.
{"formula": "MnCl2", "space_group": "R-3m", "property": "relaxed structure and ground state", "method": {"name": "r²SCAN+D3", "program": "dft", "in_general": "The crystal is relaxed with density functional theory in a plane-wave PAW code, using r²SCAN+D3, with spin. That is r²SCAN, a meta-GGA functional, with the D3(BJ) correction for dispersion forces. DFT starts from a learned potential's guess (PET-MAD or PET-OMat) where that lies near the starting structure, and from the starting structure too where the guess goes far. A few collinear magnetic orders are tried wherever a moment survives, and the relaxation keeps the starting symmetry unless such an order lowers it. All this is at 0 K, for perfectly ordered crystals, without zero-point energy, spin–orbit coupling or a Hubbard U. D3 adds an attraction between pairs of atoms, whose strength goes by their elements and their numbers of neighbours. It is used with Becke–Johnson damping and without its three-body term. D4 has one, but its pair terms differ too, since they depend on charges and have other fitted numbers. In the binding between layers, chains or molecules, that difference outweighed the triples in about half of 38 crystals that we compared. For some elements the pairs' strength can change abruptly with the number of neighbours, which put steps of up to 75 meV per atom in the energies of their measured crystals as we scaled the cells. Such steps turned up with Cr, Mn, Fe, Co, Ni, Ge, Mo, Tc, Ru, Pd, In, Sn, W, Re, Tl and Pb, though seldom with some of them."}, "notes": ["The dispersion term of r²SCAN+D3 can change abruptly with an atom's number of neighbours. As we scaled measured crystals' cells, this put steps of up to 75 meV per atom in the energies of some with Mn. We didn't check this crystal or its elements' references for such a step. One could make its cell and energy wrong."], "caution": "Some of these results are doubtful; see the notes after them.", "values": {"volume_Å3_per_atom": 22.53, "density_g_per_cm3": 3.09, "formation_energy_eV_per_atom": -1.688, "band_gap_eV": 3.26, "least_direct_gap_eV": 3.26, "magnetic_order": "antiferromagnetic", "net_spin_moment_μB_per_formula_unit": 0.0, "largest_atomic_spin_moment_μB": 4.44}, "structure": {"cell": {"a": 3.661, "c": 17.465}, "sites": [["Mn", "3a", 0, 0, 0], ["Cl", "6c", 0, 0, 0.2538]], "relaxed_in": "r²SCAN+D3", "starting_structure": "a calculated one from the Alexandria database", "before_relaxation": {"space_group": "R-3m", "cell": {"a": 3.71, "c": 19.604}, "sites": [["Mn", "3a", 0, 0, 0], ["Cl", "6c", 0, 0, 0.263]]}}, "notes_on_the_results": {"notes": ["Relaxed MnCl₂: space group R-3m, 3 atoms in the primitive cell, 22.53 Å³ per atom, 3.09 g/cm³", "Neighbours: Mn has 6 Cl at 2.53 Å [MnCl₆ octahedron]. Cl has 3 Mn at 2.53 Å. The shortest Mn–Mn distance is 3.66 Å.", "The strongest bonds, judged by their lengths, form layers, and the shortest contact between those is Cl–Cl at 3.71 Å.", "Formation energy: −1.688 eV per atom, from antiferromagnetic δ-Mn (space group Im-3m, not its usual form) and Cl₂ molecules.", "D3's coefficients for Mn aren't steady in this crystal. As its lengths go from 85% to 102%, their change moves D3's energy by 46 meV per atom, by the program s-dftd3. In our tests of HSE06+D3, crystals in which it moved by over 8 meV per atom typically came out 2% larger in volume than in r²SCAN+rVV10, and others 3% smaller. So this cell and its energy may be false.", "Magnetism: antiferromagnetic, with no net moment. Spins are opposed in 2/3 of the Mn–Mn pairs at 3.66 Å. The spins form (110) layers 1.8 Å apart, two up and two down. The moments within atomic spheres, whose radii are about 0.4 of each atom's shortest bond and so grow with it, are Mn ±4.44, Cl ±0.03 μB.", "This is the lowest state found from ten collinear starts. On the structure relaxed from parallel spins, rougher runs with fewer k-points give the states these energies in meV per Mn, by the share of Mn–Mn pairs that are opposed: this order (2/3 at 3.67 Å, 1/3 at 6.19 Å and 1/3 at 6.36 Å), −3.6; 2/3 at 3.67 Å, 2/3 at 6.19 Å and 1/3 at 6.36 Å, −3.2; 2/3 at 3.67 Å, 1/3 at 6.19 Å and 2/3 at 6.36 Å, −2.6; 2/3 at 3.67 Å, 2/3 at 6.19 Å and 2/3 at 6.36 Å, −2.1; parallel, 0. With each relaxed and with the full k-points, this state lies 4.0 meV per Mn below parallel spins. In the rougher runs, another order has nearly this one's energy, and a gap in r²SCAN+D3 that is about 0.4 eV narrower. The list leaves out further states, from −1.0 up.", "This order shifts atoms by up to 0.01 Å, which is averaged out in the structure above.", "Band gap (r²SCAN+D3): 3.26 eV, direct. That is in the zone of the magnetic cell, which is 4 times as large as the crystal's primitive cell and folds its bands."], "on_the_method": {"caveats": ["D3's coefficients for Mn aren't steady in this crystal. As its lengths go from 85% to 102%, their change moves D3's energy by 46 meV per atom, by the program s-dftd3. In our tests of HSE06+D3, crystals in which it moved by over 8 meV per atom typically came out 2% larger in volume than in r²SCAN+rVV10, and others 3% smaller. So this cell and its energy may be false.", "D3's coefficients change steeply with this crystal's size, which may have given it a false cell, energy, modulus or magnetic order."]}}, "run_times": {"this_calculation": ["The learned potential PET-OMat, first guess at the structure, which DFT may not use (3 atoms): 12 s on 4 vCPUs (AMD EPYC).", "r²SCAN+D3 single point, 12 runs (spin-polarised): from 2 s (3 atoms, 108 k-points, light settings) to 27 s (6 atoms, 128 k-points, light settings) on 4 vCPUs, summing to 2.2 min.", "r²SCAN+D3 relaxation, 4 runs (3 atoms, spin-polarised): from 11 s (196 k-points, 2 steps) to 54 s (108 k-points, 11 steps) on 4 vCPUs, summing to 92 s.", "r²SCAN+D3 relaxation, 2 runs (spin-polarised): 60 s (6 atoms, 432 k-points, 9 steps) and 86 s (12 atoms, 216 k-points, 6 steps) on 16 vCPUs.", "r²SCAN+D3 single point with band energies, 3 runs (12 atoms, 216 k-points, spin-polarised): from 13 s (bands at 30 k-points) to 41 s (bands at 85 k-points) on 16 vCPUs, summing to 69 s.", "s-dftd3, D3 dispersion energies at several volumes (3 atoms): 1 s on 4 vCPUs (AMD EPYC).", "Together these used 73 vCPU-minutes."]}}